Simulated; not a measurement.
{"formula": "PtSn3S8", "space_group": "R-3m", "property": "refractive index and optical absorption", "method": {"name": "r²SCAN+rVV10 by independent particles, moved to HSE06's gap, without excitons, local fields, phonons or spin–orbit coupling", "program": "dft", "known_error": "In our tests on 54 crystals with direct gaps over 1.2 eV, it missed the refractive index measured below the gap by 3% on average, while Abbe numbers were about a quarter too high, and absorption near the edge was often only half the measured."}, "notes": ["Local fields would lower the index and the absorption most for light polarised perpendicular to its layers. In our tests on four layered semiconductors, that index less the one within the layers was 0.2 to 0.6 too high, so a large birefringence may be half the real one, and a small one many times too small or of the wrong sign. If p, d or f levels of Pt form a band edge, spin–orbit coupling mixes them, which can brighten a weak or forbidden transition, though not one that parity forbids, and can shrink the spread between polarisations.", "The onsets share the error of HSE06's gap. In our tests on nine compounds of Pd, Pt or Ir without moments, none an oxide, fluoride or chloride, HSE06 missed the measured gap by 0.3 eV on average, either way.", "The remaining notes are on the crystal's structure and ground state.", "The gap in r²SCAN+rVV10 is typically 20 to 30% too narrow, by our tests."], "caution": "Some of these results are doubtful; see the notes after them.", "values": {"refractive_index_at_long_wavelengths": 2.74, "electronic_permittivity": 7.52, "refractive_index_at_589_nm": 3.01, "refractive_index_at_589_nm_by_polarisation": {"across c": 3.12, "along c": 2.77}, "birefringence_at_long_wavelengths": 0.254, "birefringence_at_589_nm": 0.351, "abbe_number": null, "onset_of_direct_absorption_at_1_per_μm_eV": 2.38, "onset_above_band_gap_eV": 0.52, "onset_of_direct_absorption_at_10_per_μm_eV": 3.04, "direct_absorption_at_589_nm_per_μm": 0.016, "efficiency_of_an_ideal_solar_cell_0.5_μm_thick_by_direct_absorption_percent": 12.4}, "structure": {"cell": {"a": 7.252, "c": 17.768}, "sites": [["Pt", "3a", 0, 0, 0], ["Sn", "9e", 0.5, 0, 0], ["S", "6c", 0, 0, 0.2502], ["S", "18h", 0.1565, 0.8435, 0.0778]], "relaxed_in": "r²SCAN+rVV10", "starting_structure": "a calculated one from the Alexandria database"}, "ground_state": {"method": "r²SCAN+rVV10", "program": "dft", "energy_above_hull_meV_per_atom": 15, "magnetic_order": "none"}, "notes_on_the_results": {"notes": ["Every transition is moved up by 0.60 eV, which makes the least direct gap 2.00 eV, as in HSE06. The band gap in HSE06 is 1.86 eV, and without phonons nothing is absorbed between the two.", "The transition across r²SCAN+rVV10's least direct gap, at Γ, is forbidden or nearly so: its Kane energy 2|p|²/m is under 0.01 eV. The first transition at that point whose mean Kane energy is 1 eV or more lies 0.91 eV higher.", "Direct absorption that is under 1 per μm, but can still matter in a thick piece, begins at the least direct gap of 2.00 eV.", "Some polarisation reaches 1 per μm at 2.32 eV, and at 2.56 eV all of them do, a spread of 0.24 eV. By axis, it is first reached at 2.32 eV across c and 2.56 eV along c.", "Up to 9 eV, the mean ε₂, smoothed, has a peak of 12 at 5.0 eV.", "Light of 589 nm lies above the direct gap, so the index there is the real part of a complex one, which we haven't tested and which can change fast with the wavelength. The mean index rises by 0.3264 from 656 to 486 nm, for an Abbe number of 6.2, which doesn't count, since the crystal absorbs at or near those wavelengths.", "Sunlight (AM1.5G) offers 17.9 mA/cm² above the band gap of 1.86 eV, of which a film 500 nm thick on a mirror, with no reflection at its front, absorbs 8.7 by direct transitions. With only the radiative loss of a perfect absorber with that gap, a film's efficiency would be 12.4%."]}, "run_times": {"this_property": ["HSE06 single point (12 atoms, 4×4×4 k-mesh): 18 s on 16 vCPUs (AMD EPYC).", "r²SCAN+rVV10 single point with independent-particle optics, 2 runs (12 atoms, 4×4×4 k-mesh): 21 s (1 k-point for the optics, 23 empty bands) and 5.0 min (56 empty bands) on 4 vCPUs (AMD EPYC).", "Together these used 26 vCPU-minutes."]}}